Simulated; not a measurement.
{"formula": "NbCo2Ni", "space_group": "R-3m", "property": "magnetocrystalline anisotropy and orbital moments", "method": {"name": "r²SCAN with spin–orbit coupling, in the projected form, by second variation, summed by tetrahedra, without the spins' canting", "program": "dft", "known_error": "On 20 ferromagnetic metals in our tests, given their measured structures and orders, it had the measured easy direction for 16 and the anisotropy constant within a factor of two for 10, but another order can reverse its sign. r²SCAN has no unique form for spins that can tilt. On 60 random magnets with small cells, in the DFT code but with smearing, older PAW data and coarser k-meshes, the spin–orbit part in its multicollinear form, which we trust less, differed from the projected form's by a median of 21%, and had the other sign for 6."}, "notes": ["The anisotropy field is 2K/M, the magnetic hardness is √(K/μ₀M²), and the bound on the energy product is for a coercivity as large as that field.", "The anisotropy is for 0 K, and includes the dipolar energy. We haven't tested the orbital moments against measurements.", "An element's sites are numbered as they come in the structure.", "The remaining notes are on the crystal's structure and ground state.", "r²SCAN puts the magnetic metals Cr, Fe and Co too low in energy beside many of their compounds, so one that has been made can seem unstable, most of all where that element is among its competing phases.", "r²SCAN can give a metal moments that are too large, or that the real one lacks, and can choose the wrong order."], "caution": "The crystal's structure or ground state is in some doubt; see the notes after the results.", "values": {"anisotropy_constant_MJ_per_m3": 0.18, "anisotropy_energy_meV_per_magnetic_atom": 0.026, "easy_axis": "c", "direction_is_clear_of_the_k_point_error": true, "anisotropy_field_T": 1.8, "magnetic_hardness_parameter": 1.93, "bound_on_the_energy_product_kJ_per_m3": 12, "spin_magnetisation_T": 0.24, "orbital_moments_μB": {"spins along c": {"Nb1": -0.002, "Nb2": -0.005, "Co": 0.028, "Ni": 0.003}, "spins along a": {"Nb1": -0.005, "Nb2": -0.004, "Co": 0.029, "Ni": 0.0}}}, "structure": {"cell": {"a": 5.143, "c": 18.678}, "sites": [["Nb", "3a", 0, 0, 0], ["Nb", "6c", 0, 0, 0.2159], ["Co", "18h", 0.1573, 0.8427, 0.5564], ["Ni", "9e", 0.5, 0, 0]], "relaxed_in": "r²SCAN", "starting_structure": "a guess, made by putting other elements into another crystal's structure, and relaxing or resizing it with learned potentials"}, "ground_state": {"method": "r²SCAN", "program": "dft", "energy_above_hull_meV_per_atom": 14, "magnetic_order": "ferromagnetic", "kind_of_order_is_decided_in_this_method": false}, "notes_on_the_results": {"notes": ["Spin–orbit coupling is added to the collinear state by second variation. In r²SCAN the spin moments within atomic spheres are Nb1 −0.26, Nb2 −0.26, Co 0.77 μB.", "The easy axis is c. Spins at right angles to it, along a, cost 0.0262 meV per magnetic atom more, so K = 0.177 MJ/m³, to within about 0.041 from the k-points and how they are summed.", "In meV per magnetic atom, the energy along a less that along c is made of +0.0162 from spin–orbit coupling in second variation with smearing, +0.0120 from removing the smearing and −0.0020 from the dipolar fields between the atoms (without a sample's shape). Half the change in each element's spin–orbit energy is Nb +0.0038, Co −0.0259, Ni +0.0376. That splits what two elements cause together equally between them, and would add up to the first part if second order were exact. The shares leave out what removing the smearing adds, so they are at best a rough guide to which element causes the anisotropy.", "Orbital moments are means over a site's atoms, projected on orthogonalised (Löwdin) atomic orbitals, in second variation, and positive where parallel to the atom's spin.", "The dipolar part is summed over the spin density of the run without spin–orbit coupling. It leaves out each atom's field on itself, taking an atom to be all the points that lie nearest to it. With touching spheres as the atoms, it would be −0.0019 meV per magnetic atom, in place of −0.0020.", "In its projected form, r²SCAN sees the spin density only along the direction that is being tested, so a tilt of the spins away from that direction has no exchange field. Symmetry lets the spins cant when they lie along some of these directions. The projected form leaves out the energy of that canting, which can exceed the whole anisotropy, and reverse its sign.", "The finest k-mesh has 1,960 points. The directions' energies are summed on it by tetrahedra, which have no smearing but converge more slowly with the k-mesh. The density, the spin and orbital moments and the elements' shares have a Gaussian smearing of 0.1 eV. The PAW data and the cutoff, of 561 eV, are the defaults of the DFT code.", "The remaining notes are on the crystal's structure and ground state.", "The magnetic order is undecided, since the lowest states are too close to rank with confidence."]}, "run_times": {"this_property": ["r²SCAN single point (12 atoms, 245 k-points, spin-polarised): 34 s on 4 vCPUs (Intel Xeon).", "NumPy and SciPy, dipolar sum over the spin density: 8 s on 4 vCPUs (Intel Xeon).", "r²SCAN single point with force-theorem magnetic anisotropy, continued from the converged state (12 atoms, 245 k-points, 1,960-point k-mesh for the non-self-consistent bands, spin-polarised): 5.7 min on 4 vCPUs (Intel Xeon).", "Together these used 26 vCPU-minutes."]}}